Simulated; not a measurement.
{"formula": "CsTlCrO4", "space_group": "P2_1/m", "property": "band gap", "method": {"name": "HSE06, without phonons or spin–orbit coupling, but for the values that name the coupling", "program": "dft", "known_error": "We have no test on chromates, and in our tests on 35 oxides of other early transition metals with wide gaps, HSE06 lay 1.0 eV above the measured edge of absorption on average."}, "notes": ["The chromate ion also absorbs light below this gap, by an excitation within the ion, so the gap is no edge of absorption.", "The change that spin–orbit coupling makes to the gap is from HSE06 made self-consistent with it.", "Coordinates of k are in the reciprocal axes of the conventional cell."], "values": {"band_gap_eV": 3.46, "gap_type": "direct", "valence_top_at": "zone-boundary point k = (0.5, 0, −0.5)", "conduction_bottom_at": "zone-boundary point k = (0.5, 0, −0.5)", "least_direct_gap_eV": 3.46, "band_gap_with_spin_orbit_eV": 3.39, "least_direct_gap_with_spin_orbit_eV": 3.39}, "structure": {"cell": {"a": 5.653, "b": 6.034, "c": 8.268, "beta": 102.67}, "sites": [["Cs", "2e", 0.1849, 0.25, 0.1164], ["Tl", "2e", 0.7998, 0.25, 0.4734], ["Cr", "2e", 0.4179, 0.25, 0.7275], ["O", "2e", 0.3522, 0.25, 0.5209], ["O", "2e", 0.7144, 0.25, 0.7893], ["O", "4f", 0.3053, 0.026, 0.7942]], "relaxed_in": "r²SCAN", "starting_structure": "a calculated one from the Alexandria database"}, "ground_state": {"method": "r²SCAN", "program": "dft", "energy_above_hull_meV_per_atom": 6, "band_gap_eV": 2.71, "band_gap_with_spin_orbit_eV": 2.66, "magnetic_order": "none"}, "run_times": {"this_property": ["HSE06 single point with band energies, 2 runs (14 atoms): 11 s (36 k-points, bands at 7 k-points) and 13 s (12 k-points, bands at 2 k-points) on 16 vCPUs.", "HSE06+SOC single point with band energies (14 atoms, 12 k-points, bands at 2 k-points): 2.9 min on 16 vCPUs (Intel Xeon).", "Together these used 53 vCPU-minutes."]}}